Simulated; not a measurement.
{"formula": "La6NiBi2", "space_group": "P-62m", "property": "Bader charges", "method": {"name": "r²SCAN+rVV10, with Bader's analysis of the density", "program": "our DFT code", "known_error": "In our tests on over 100 crystals, our DFT code's and VASP's mean charges of an element differed by 0.01 e in the median, and by about 0.3 e at most, in perchlorates, where our DFT code's match a calculation with all the electrons."}, "notes": ["Sites are numbered by element in the order of the structure's list, and are given only where an element's atoms differ by 0.05 e or more.", "A range is over the atoms of one site, which the magnetic order or its distortion makes unlike.", "A Bader charge is not an oxidation state: in a salt it's usually smaller, and in an alloy it also counts how the atoms share the space.", "Our own script averages the atoms' charges, and gives any maximum of the density on a bond between two like atoms of a non-metal or metalloid to those atoms.", "Electrons between the atoms, as in an electride, count as an atom's unless the density has a maximum there.", "The values leave out spin–orbit coupling.", "The remaining notes are on the crystal's structure and ground state.", "r²SCAN+rVV10 can give a metal moments that are too large, or that the real one lacks, and can choose the wrong order."], "caution": "The crystal's structure or ground state is in some doubt; see the notes after the results.", "structure": {"cell": {"a": 8.818, "c": 4.243}, "sites": [["La", "3f", 0.4129, 0, 0], ["La", "3g", 0.7688, 0, 0.5], ["Ni", "1a", 0, 0, 0], ["Bi", "2d", "1/3", "2/3", 0.5]], "relaxed_in": "r²SCAN+rVV10", "starting_structure": "a calculated one from the Alexandria database"}, "values": {"mean_charges_e": {"La": 0.86, "Ni": -1.77, "Bi": -1.71}, "charges_of_unlike_sites_e": {"La1": 0.97, "La2": {"from": 0.73, "to": 0.81}}, "mean_basin_volumes_Å3": {"La": 29.2, "Ni": 27.5, "Bi": 41.6}}, "ground_state": {"method": "r²SCAN+rVV10", "program": "our DFT code", "energy_above_hull_meV_per_atom": 40, "magnetic_order": "ferrimagnetic", "kind_of_order_is_decided_in_this_method": false}, "notes_on_the_results": {"notes": ["The remaining notes are on the crystal's structure and ground state.", "The magnetic order is undecided, since the lowest states are too close to rank with confidence.", "In its magnetic order, a distortion strains the crystal by up to 0.4% and shifts atoms by up to 0.04 Å, which is averaged out in the structure that is given."]}, "run_times": {"this_property": ["Our DFT code, r²SCAN+rVV10 single point with Bader charges (9 atoms, 360 k-points, spin-polarised): 2.1 min on 16 vCPUs (AMD EPYC)."]}}